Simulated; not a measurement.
{"formula": "LaFe2SiN", "space_group": "Cmcm", "property": "orbital make-up of the electronic states", "method": {"name": "r²SCAN, with Löwdin's projections of the states", "program": "our DFT code", "known_error": "In our tests on 61 crystals, our DFT code and VASP agreed within 0.05 eV on a centre and 1 point on a share nine times in ten, but another choice of orbitals often changes a share by 10 to 60% of itself, and typically moves a centre by 0.1 eV, or by 0.3 for an early metal's d and 0.7 for a metal's p."}, "notes": ["Our DFT code projects the states on free atoms' orbitals, made orthogonal by Löwdin's method, and our own script averages over energy, so counts and shares are approximate.", "A shell's centre is the mean energy of the middle 80% of its filled states, over all its element's atoms, and its marks are the means around their 10% and 90% points. Its count includes its share of the bonds, so a formally empty shell has one too.", "What a shell has below the lowest energy that is counted, as in the 2s bands of N, O and F, is left out, so its count can be short.", "Energies are from the Fermi level, and states are counted down to −12 eV. A shell may have gaps between its marks, so its centre is a mean and needn't be a level. Weight in a distant band can pull a mark far out, and the centre too.", "Densities of states are of both spins, and are converged to about 5%, except beside narrow peaks and in dips. Those at the Fermi level are averaged over about 0.1 eV, so beside a steep edge they take in its tail.", "The rest of the states lies in shells that aren't named, such as most elements' outer s, or in no orbital, as between the atoms. Most metals' empty p shells aren't projected on, so their neighbours' counts and shares take in part of that weight.", "The d shell of La is wide enough to take in part of the neighbours' states, so its weight in the filled states and at the Fermi level can be too high.", "The f shell of La is empty in the free atom, so its count is mixed in from other states, and its weight in the filled states and at the Fermi level depends much on the projection.", "The remaining notes are on the crystal's structure and ground state.", "r²SCAN can give a metal moments that are too large, or that the real one lacks, and can choose the wrong order."], "caution": "The crystal's structure or ground state is in some doubt; see the notes after the results.", "structure": {"cell": {"a": 3.73, "b": 11.065, "c": 7.247}, "sites": [["La", "4c", 0, 0.4564, 0.25], ["Fe", "8f", 0, 0.1684, 0.0528], ["Si", "4c", 0, 0.7304, 0.25], ["N", "4a", 0, 0, 0]], "relaxed_in": "r²SCAN", "starting_structure": "a calculated one from the Alexandria database"}, "values": {"filled_shells": {"La 5d": {"electrons_per_atom": 2.0, "centre_eV": -3.1, "lower_mark_eV": -6.9, "upper_mark_eV": -0.8}, "La 4f": {"electrons_per_atom": 0.2, "centre_eV": -2.22, "lower_mark_eV": -5.1, "upper_mark_eV": -0.5}, "Fe 3d": {"electrons_per_atom": 6.6, "centre_eV": -2.97, "lower_mark_eV": -4.9, "upper_mark_eV": -0.9}, "Si 3p": {"electrons_per_atom": 3.2, "centre_eV": -3.1, "lower_mark_eV": -5.3, "upper_mark_eV": -0.9}, "N 2p": {"electrons_per_atom": 4.1, "centre_eV": -3.88, "lower_mark_eV": -5.7, "upper_mark_eV": -1.7}}, "states_at_the_fermi_level_per_eV_per_atom": 0.085, "mean_states_per_eV_per_atom_in_ranges_from_the_fermi_level": {"−1.5 to 0 eV": 0.59, "−0.3 to 0 eV": 0.3, "0 to 0.3 eV": 0.24, "0 to 1.5 eV": 0.68}, "shares_at_the_fermi_level_percent": {"Fe 3d": 69, "La 5d": 9, "N 2p": 6, "Si 3p": 6, "La 4f": 3, "the rest": 7}, "states_at_the_fermi_level_per_eV_per_atom_of_its_element": {"La 5d": 0.038, "La 4f": 0.011, "Fe 3d": 0.15, "Si 3p": 0.025, "N 2p": 0.027}}, "ground_state": {"method": "r²SCAN", "program": "our DFT code", "energy_above_hull_meV_per_atom": 78, "magnetic_order": "antiferromagnetic"}, "notes_on_the_results": {"notes": ["Within 1.5 eV of the Fermi level the density of states, per eV and atom and averaged over about 0.1 eV, is highest (1.17) at +1.20 eV. Within 1.5 eV of the Fermi level it is lowest (0.078) at +0.05 eV.", "The remaining notes are on the crystal's structure and ground state.", "The ground state's bands, in r²SCAN, touch or overlap only slightly, and that functional can close a real gap."]}, "run_times": {"this_property": ["Our DFT code, r²SCAN single point with density of states (20 atoms, 96 k-points, 972-point k-mesh for the density of states, spin-polarised): 2.0 min on 16 vCPUs (AMD EPYC)."]}}